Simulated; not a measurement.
{"formula": "Cu2BeSiTe4", "space_group": "I-42m", "property": "point defect", "of": {"defect": "P on Si's site"}, "method": {"name": "r²SCAN+rVV10 supercell at one k-point, searched from several starting structures in PBEsol, corrected for its size, and set against HSE06's band edges", "program": "VASP 6.6.1, with our DFT code for the band edges and the permittivity, and pydefect 0.10.1 for the correction", "known_error": "Twenty donors' levels were 0.15 eV from measured ones on average, but the seven deeper than 0.1 eV were 0.4 off and the worst 1.4; formation energies were 0.5 eV off for Schottky and Frenkel pairs, nearly all in halides, and a like calculation of neutral oxygen vacancies was 0.8 eV off."}, "notes": ["Charges from +1 to −1 were calculated, in a supercell of 48 atoms whose images lie 10.9 Å apart. There, at one mean-value k-point, away from Γ, VASP relaxed nine defect structures with PBEsol, and then, with r²SCAN+rVV10, the best at each charge that the defect held. A relaxation stops, often at its first step in the second functional, once it is predicted to gain under 4 meV more in the first or 8 meV in the second, and that gain is counted. One that runs out of steps may have up to 50 meV left. The size correction (after Kumagai and Oba) uses a static permittivity of 11.9 to 12.0 by axis.", "The remaining notes are on the crystal's structure and ground state.", "The ground state's two gaps alone don't show whether spin–orbit coupling has inverted the bands.", "r²SCAN+rVV10 puts Cu's and Ag's filled d levels too high, so such a compound's gap is typically 0.6 to 1.1 eV too narrow, and can close.", "With spin–orbit coupling a gap in r²SCAN+rVV10 is usually too narrow, unless the bands are inverted, so it needn't be nearer the real one than the gap without."], "caution": "Some of these results are doubtful; see the notes after them.", "structure": {"cell": {"a": 5.786, "c": 11.838}, "sites": [["Cu", "4d", 0, 0.5, 0.25], ["Be", "2a", 0, 0, 0], ["Si", "2b", 0, 0, 0.5], ["Te", "8i", 0.244, 0.244, 0.1245]], "relaxed_in": "r²SCAN+rVV10", "starting_structure": "a calculated one, made by putting other elements into a structure from the Materials Project or the Crystallography Open Database and relaxing it with the learned potential PET-OMat"}, "values": {"host_band_gap_eV": 0.82, "stable_charges": [1, 0, -1], "transition_levels": [{"charges": "+1/0", "above_valence_band_eV": 0.17, "below_conduction_band_eV": 0.65}, {"charges": "0/-1", "above_valence_band_eV": 0.56, "below_conduction_band_eV": 0.25}], "formation_energy_with_fermi_level_at_valence_band_top_eV": {"+1": 1.56, "0": 1.73, "-1": 2.29}, "formation_energy_with_fermi_level_in_mid_gap_eV": 1.73, "growth_for_these_energies": {"favours_the_defect": "most", "chemical_potentials_from_elements_at_0_K_eV": {"P": -0.51, "Si": -0.02}, "in_equilibrium_with": ["the phases into which the crystal would decompose, in its place", "solid BeTe from the Materials Project", "solid Cu₄Si from our own calculations", "solid Si₂Te₃ from our own calculations", "solid Cu₃SiTe₄ from Alexandria", "solid BeSiP₂ from the Materials Project"]}, "unpaired_electrons": {"+1": 0, "0": 1, "-1": 0}}, "ground_state": {"method": "r²SCAN+rVV10", "program": "our DFT code", "energy_above_hull_meV_per_atom": 33, "magnetic_order": "none"}, "notes_on_the_results": {"notes": ["Aligned by the mean electrostatic potential, HSE06's valence-band top lies 0.42 eV below r²SCAN+rVV10's, and its conduction-band bottom 0.08 eV above r²SCAN+rVV10's, whose gap is 0.31 eV with the supercell's settings. These values leave out spin–orbit coupling, which narrows the ground state's gap by 0.16 eV. Unless it is said below, a deep level stays put while those edges move, so its depth changes by that edge's shift.", "At a charge of +1, it has 4 Te at 2.56 to 2.59 Å, where Si had 4 Te at 2.56 Å. At a charge of 0, with one unpaired electron and 64% of the atoms' spin on four Te and one P, it has 4 Te at 2.62 Å, where Si had 4 Te at 2.56 Å. At a charge of −1, it has 4 Te at 2.65 to 2.73 Å, where Si had 4 Te at 2.56 Å.", "These energies put the crystal 33 meV per atom above its competing phases of other formulas, so it is taken as level with them, which narrows the chemical potentials' range or fixes them.", "The following capture's numbers are only for information, and aren't settled, since its level may in truth be shallow. At a charge of −1 the defect can capture a hole from the valence-band top, which frees 0.56 eV. The atoms then move, by 3.1 amu^½ Å in mass-weighted distance, and give 0.13 eV to phonons, so the emission peaks at 0.43 eV. By the forces that set off that motion, the phonons' mean energy is 26 meV, and so the Huang–Rhys factor is 4.9. That makes the band 0.14 eV wide at half its height in the cold, and 0.20 eV at 300 K. The two states' parabolas cross 0.36 eV up, which is the classical barrier to capture without light. Any error in HSE06's gap passes into these energies.", "Not every starting structure settled in the search for a distortion that traps an electron at a charge of +1, so a lower state at a charge of 0 may have been missed.", "These further numbers aren't settled. At a charge of 0 the search for a trapped electron found one that is bound by 0.54 eV, but its level reached the gap's other edge, where this method can't follow it. The distortion that traps the electron costs 0.17 eV, so that its light would peak at 0.11 eV.", "The level (+1/0) lies inside r²SCAN's own valence band, and would leave the gap if it moved with that edge to HSE06's. The depth of the level (0/−1) is nearly all the valence-band top's move to HSE06's and the size correction, so it may in truth be shallow. Only the nearest neighbours are listed, so longer bonds may be left out."]}, "run_times": {"this_property": ["Our DFT code, r²SCAN single point, 2 runs (8 atoms): 6 s (75 k-points) and 17 s (200 k-points) on 4 vCPUs.", "Our DFT code, r²SCAN single point with band energies, 3 runs (8 atoms): from 8 s (5×5×5 k-mesh, bands at 4 k-points) to 18 s (147 k-points, bands at 71 k-points) on 4 vCPUs, summing to 35 s.", "Our DFT code, HSE06 single point with band energies (8 atoms, 75 k-points, bands at 3 k-points): 89 s on 16 vCPUs (AMD EPYC).", "Our DFT code, HSE06 single point (8 atoms, 75 k-points): 22 s on 16 vCPUs (AMD EPYC).", "Our DFT code, r²SCAN DFPT Γ-point phonons, permittivity and Born charges with their ground state (8 atoms, 200 k-points, further k-points of its own for the field's response): 2.7 min on 4 vCPUs (AMD EPYC 9R45).", "pydefect, finite-size charge corrections, 12 runs: 2 to 3 s each on 4 vCPUs, summing to 25 s.", "Its runs, timed or not, include those on the perfect crystal, and any on an element, but not those behind its hull of competing phases."]}}